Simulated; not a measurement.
{"formula": "CdCr2S4", "space_group": "Fd-3m", "property": "the electronic and static permittivities, Born charges and optical vibrations at Γ", "method": {"name": "the dielectric response, starting from the crystal as relaxed in HSE06", "program": "our DFT code", "run_in": "HSE06", "as_run": ["Our DFT code calculated the response to a field and the vibrations at Γ by perturbation theory in HSE06, for the relaxed crystal, in its magnetic order. The force constants come from a coarser k-mesh than usual, on which soft polar vibrations come out too soft."], "by_quantity": ["birefringence: HSE06, of the electrons alone, at long wavelengths; in size", "refractive index: HSE06, of the electrons alone, at long wavelengths"], "in_general": "Perturbation theory gives the electronic permittivity and, except in most magnets, the Born charges. Where it can't take the ground state's functional, another stands in. Harmonic vibrations give the ions' part. Against measurements, r²SCAN's electronic permittivity was typically 5% off (HSE06's 2%), at worst 31% high or 66% low, and the top frequency 3%. Across 120 crystals, r²SCAN's static permittivity was typically 4% off below 20, and 21% above. Our DFT code gives the electrons' response and force constants. A repeat uses VASP. Our own scripts take slopes where runs give only forces or Berry phases, impose symmetry and sum rules, find the modes, and apply Gonze and Lee's formulas."}, "notes": ["Our DFT code calculated the response to a field and the vibrations at Γ by perturbation theory in HSE06, for the relaxed crystal, in its magnetic order. The force constants come from a coarser k-mesh than usual, on which soft polar vibrations come out too soft."], "values": {"electronic_permittivity": 7.31, "static_permittivity": 10.2, "refractive_index": 2.704, "birefringence": 0, "lowest_optical_vibration_at_Γ_in_cm⁻¹": 98, "highest_vibration_at_Γ_without_the_longitudinal_shift_in_cm⁻¹": 388, "highest_vibration_at_Γ_with_the_longitudinal_shift_in_cm⁻¹": 395}, "structure": {"origin_choice": 2, "cell": {"a": 10.283}, "sites": [["Cd", "8a", 0.125, 0.125, 0.125], ["Cr", "16d", 0.5, 0.5, 0.5], ["S", "32e", 0.2655, 0.2655, 0.2655]], "relaxed_in": "HSE06", "starting_structure": "a measured one from the Crystallography Open Database"}, "notes_on_the_results": {"notes": ["Electronic permittivity ε∞, with the ions held: 7.31. Well below the gap and above the vibrations, the mean gives a refractive index of 2.704.", "Born charges in e, as means over directions: Cd +2.33, Cr +2.28 (principal values +1.49, +1.49 and +3.87), S −1.72.", "Static permittivity, with the ions free and the cell held: 10.2. Of the 2.87 that the ions add to the mean, 1.58 comes from the vibration at 323 cm⁻¹ (kinetic energy 51% Cr and 49% S), 0.68 from that at 104 cm⁻¹ (53% Cd, 24% S and 23% Cr) and 0.40 from that at 376 cm⁻¹ (62% S and 37% Cr). The polar vibrations' mean frequency, weighted by what each adds and taken over inverse squares, is 185 cm⁻¹.", "Optical vibrations at Γ, without the longitudinal shift, in cm⁻¹: 98 (×3), 104* (×3), 133 (×3), 211 (×2), 238 (×3), 248* (×3), 258 (×2), 279 (×3), 298 (×2), 305 (×3), 309, 323* (×3), 341 (×3), 376* (×3), 378, 388. Those marked * are infrared-active. The lowest one's kinetic energy is 93% Cd, and the highest one's 100% S. With the field that a long polar wave brings, the highest frequency in any direction is 395 cm⁻¹, and that vibration's kinetic energy is 60% S and 38% Cr."]}, "run_times": {"this_calculation": ["Our DFT code, HSE06 DFPT Γ-point phonons with their ground state (14 atoms, 16 k-points, spin-polarised): 3.3 min on 32 vCPUs (AMD EPYC).", "Our DFT code, HSE06 single point (14 atoms, 3×3×3 k-mesh, spin-polarised): 64 s on 16 vCPUs (Intel Xeon).", "Our DFT code, HSE06 DFPT permittivity and Born charges with their ground state (14 atoms, 3×3×3 k-mesh, 6×6×6 k-mesh for the field's response in a reduced basis, 2×2×2 k-mesh for the exact exchange in that response, spin-polarised): 8.6 min on 32 vCPUs (Intel Xeon).", "Together these used 6.6 vCPU-hours."]}}